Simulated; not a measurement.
{"formula": "BiFeO3", "space_group": "P4mm", "property": "surface energy and band edges", "of": {"face": "(1 0 0)", "terminations": ["BiO, with FeO2 at 1.86 Å beneath it as cut", "FeO2, with BiO at 1.86 Å beneath it as cut"]}, "method": {"name": "r²SCAN+U (U = 2.5 eV on Fe) on a slab", "program": "dft"}, "notes": ["The slab's two sides differ, so its energy and stress are their means, and any pair of numbers is in the order of the terminations.", "With a U, the d or f electrons at a face may have several states, and no other was sought.", "The slab is bare and stoichiometric. A learned potential (PET-OMat) chose its cut.", "The values leave out spin–orbit coupling.", "The remaining notes are on the crystal's structure and ground state.", "In our tests on oxides, the gap in r²SCAN with a U missed measured ones by 0.5 eV on average, and was about as often too wide as too narrow.", "With spin–orbit coupling a gap in r²SCAN+U is usually too narrow, so it needn't be nearer the real one than the gap without.", "r²SCAN+U can choose the wrong magnetic order, or give one to a crystal that really has none."], "caution": "Some of these results are doubtful; see the notes after them.", "structure": {"cell": {"a": 3.721, "c": 4.788}, "sites": [["Bi", "1a", 0, 0, 0], ["Fe", "1b", 0.5, 0.5, 0.4299], ["O", "1b", 0.5, 0.5, 0.8123], ["O", "2c", 0.5, 0, 0.2826]], "relaxed_in": "r²SCAN+U (U = 2.5 eV on Fe)", "starting_structure": "a calculated one from the Open Quantum Materials Database", "slab": {"atoms": 50, "thickness_A": 18.6, "surface_cell": {"a": 4.79, "b": 7.44, "gamma": 90.0}}}, "values": {"mean_surface_energy_J_per_m2": null, "ionisation_energy_eV": null, "electron_affinity_eV": null}, "ground_state": {"method": "r²SCAN+U", "program": "dft", "energy_above_hull_meV_per_atom": 19, "magnetic_order": "antiferromagnetic"}, "notes_on_the_results": {"notes": ["As cut, the slab has an electric field inside, from a polar cut or from charge that passes between its sides, and it wasn't relaxed. Another termination of this face needn't have one. Such a field tilts a slab's levels, and makes its energy depend on its thickness. So its figures are unreliable, and none is given as a value.", "The cut breaks 5.6 Bi–O (2.30 Å) and 5.6 Fe–O (1.99 Å) bonds per nm², besides 11.2 Bi–O (2.78 Å) contacts, for the two new faces together.", "The remaining notes are on the crystal's structure and ground state.", "Another structure of this formula, a measured one (COD 2102909) in space group R3c, lies 15 meV per atom below the crystal."], "on_the_method": {"known_error": "None applies, since it gives no value."}}, "run_times": {"this_property": ["The learned potential PET-OMat, first guess at the structure, which DFT may not use (10 atoms): 9 s on 4 vCPUs (Intel Xeon).", "The learned potential PET-OMat, screening and relaxations of candidate slabs, 5 runs (at most 96 atoms): from 51 s (1 face) to 4.3 min (12 faces) on 16 vCPUs, summing to 11 min.", "r²SCAN+U single point, 6 runs (spin-polarised, cell with vacuum): from 12 min (50 atoms, 96 k-points) to 3.2 h (120 atoms, 35 k-points) on 32 vCPUs, summing to 9.6 h.", "r²SCAN+U single point, 5 runs (spin-polarised): from 21 s (10 atoms, 81 k-points) to 55 s (10 atoms, 108 k-points) on 4 vCPUs, summing to 3.0 min.", "r²SCAN+U single point, 11 runs (spin-polarised): from 43 s (10 atoms, 1,728 k-points) to 45 min (60 atoms, 9 k-points, cell with vacuum) on 16 vCPUs, summing to 94 min.", "r²SCAN+U relaxation in a fixed cell, 2 runs (12 k-points, spin-polarised, cell with vacuum): 5.8 min (30 atoms, 8 steps) and 27 min (50 atoms, 24 steps) on 16 vCPUs.", "r²SCAN+U single point with band energies (50 atoms, 15 k-points, bands at 29 k-points, spin-polarised, cell with vacuum): 4.8 min on 16 vCPUs (AMD EPYC).", "r²SCAN+U single point with band energies (10 atoms, 54 k-points, bands at 1 k-point, spin-polarised): 13 s on 4 vCPUs (AMD EPYC).", "r²SCAN+U single point, with its SCF unconverged (60 atoms, 64 k-points, spin-polarised, cell with vacuum): 28 min on 32 vCPUs (Intel Xeon).", "HSE06 single point with band energies (10 atoms, 54 k-points, bands at 2 k-points, spin-polarised): 44 s on 16 vCPUs (AMD EPYC).", "Together these used 362 vCPU-hours.", "These runs were for 6 cuts of its faces together."]}}